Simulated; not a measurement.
{"formula": "TaNbMo2", "space_group": "P4/mmm", "property": "Bader charges", "method": {"name": "r²SCAN, with Bader's analysis of the density", "program": "our DFT code", "known_error": "In our tests on over 100 crystals, our DFT code's and VASP's mean charges of an element differed by 0.01 e in the median, and by about 0.3 e at most, in perchlorates, where our DFT code's match a calculation with all the electrons."}, "notes": ["A Bader charge is not an oxidation state: in a salt it's usually smaller, and in an alloy it also counts how the atoms share the space.", "Our own script averages the atoms' charges, and gives any maximum of the density on a bond between two like atoms of a non-metal or metalloid to those atoms.", "Electrons between the atoms, as in an electride, count as an atom's unless the density has a maximum there.", "The values leave out spin–orbit coupling."], "structure": {"cell": {"a": 4.551, "c": 3.216}, "sites": [["Ta", "1a", 0, 0, 0], ["Nb", "1c", 0.5, 0.5, 0], ["Mo", "2e", 0, 0.5, 0.5]], "relaxed_in": "r²SCAN", "starting_structure": "a calculated one from the Alexandria database"}, "values": {"mean_charges_e": {"Ta": 0.51, "Nb": 0.62, "Mo": -0.56}, "mean_basin_volumes_Å3": {"Ta": 15.8, "Nb": 14.8, "Mo": 18.0}}, "ground_state": {"method": "r²SCAN", "program": "our DFT code", "energy_above_hull_meV_per_atom": 2, "magnetic_order": "none"}, "run_times": {"this_property": ["Our DFT code, r²SCAN single point with Bader charges (4 atoms, 3,146 k-points): 29 s on 4 vCPUs (AMD EPYC)."]}}